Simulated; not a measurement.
{"formula": "Co2(SO4)3", "space_group": "R-3c", "property": "electric field gradients and quadrupole couplings", "method": {"name": "r²SCAN+U (U = 2.3 eV on Co)", "program": "dft", "known_error": "In our tests on 74 crystals, none a known magnet or with a U, 83 quadrupole couplings lay typically 10% from the measured ones, but small ones can be far off, and in four salts with nearly degenerate d orbitals Fe's Mössbauer splittings were mostly 1.6 to 3 times too large."}, "notes": ["The gradients are for atoms at rest. Vzz is the tensor's principal value of largest size. A coupling is the size of eQVzz/h, for the isotope's tabulated quadrupole moment Q (Stone, IAEA, INDC(NDS)-0833, 2021). A site's number counts its element's sites in the structure's order.", "The gradients are those of the magnetic state, whose order, uneven filling of the orbitals or slight distortion can give a site a gradient or an asymmetry that the structure's symmetry forbids. Where it makes a site's atoms differ, the largest is given. An NQR line leaves out the hyperfine field of that order, which would split it.", "The remaining notes are on the crystal's structure and ground state.", "In our tests on oxides, the gap in r²SCAN with a U missed measured ones by 0.5 eV on average, and was about as often too wide as too narrow.", "r²SCAN+U can choose the wrong magnetic order, or give one to a crystal that really has none."], "caution": "The crystal's structure or ground state is in some doubt; see the notes after the results.", "values": {"sites": {"Co": {"Vzz_1e21_V_per_m2": -20.3, "asymmetry": 0.0, "Vzz_axis": "along c", "isotope": "59Co", "quadrupole_coupling_size_MHz": 206, "highest_NQR_line_MHz": 44.1}, "S": {"Vzz_1e21_V_per_m2": 1.39, "asymmetry": 0.16, "isotope": "33S", "quadrupole_coupling_size_MHz": 2.33, "highest_NQR_line_MHz": 1.17}, "O1": {"Vzz_1e21_V_per_m2": 14.7, "asymmetry": 0.04, "isotope": "17O", "quadrupole_coupling_size_MHz": 9.11, "highest_NQR_line_MHz": 2.73}, "O2": {"Vzz_1e21_V_per_m2": 13.9, "asymmetry": 0.11, "isotope": "17O", "quadrupole_coupling_size_MHz": 8.61, "highest_NQR_line_MHz": 2.58}}}, "structure": {"cell": {"a": 8.523, "c": 20.831}, "sites": [["Co", "12c", 0, 0, 0.1412], ["S", "18e", 0.2925, 0, 0.25], ["O", "36f", 0.009, 0.201, 0.1914], ["O", "36f", 0.0226, 0.193, 0.9167]], "relaxed_in": "r²SCAN+U (U = 2.3 eV on Co)", "starting_structure": "a calculated one from the Alexandria database"}, "ground_state": {"method": "r²SCAN+U", "program": "dft", "energy_above_hull_meV_per_atom": 42, "magnetic_order": "antiferromagnetic", "kind_of_order_is_decided_in_this_method": false}, "notes_on_the_results": {"notes": ["By Löwdin's projections, Co's d orbitals hold 6.80 electrons, and dxy + dx²−y² − (dxz + dyz)/2 − dz² is −0.65, with z along the axis of Vzz. These counts move charge from anions to cations, so they compare only between sites with like neighbours, and to about 0.03 electron. A positive imbalance makes Vzz more positive, but uneven p orbitals, which aren't counted, often outweigh it.", "The remaining notes are on the crystal's structure and ground state.", "Another structure of this formula, one built by analogy with a form of Fe₂S₃O₁₂, in space group P-1, lies 13 meV per atom below the crystal.", "The electrons with a U may settle in several states, and this is the lowest that a search found in this cell."]}, "run_times": {"this_property": ["r²SCAN+U single point with electric field gradients (34 atoms, 108 k-points, spin-polarised): 49 s on 16 vCPUs (AMD EPYC).", "r²SCAN+U single point (34 atoms, 108 k-points, spin-polarised): 58 s on 16 vCPUs (AMD EPYC).", "Together these used 29 vCPU-minutes."]}}